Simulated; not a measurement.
{"reaction": "As(NEt2)3 → As(NHEt)(NEt2)2 + C2H4", "what": "Loss of an alkene from NEt2 in tris(diethylamino)arsine, in the gas", "ligands": {"NEt2": "diethylamido", "NHEt": "ethylamido"}, "about": "Each species is calculated as one uncharged molecule in vacuum, in its lowest form found, whatever its form in a real solid, liquid or vapour. Molecules are chosen to fill series, and some have never been made.", "series": ["Loss of an alkene from NEt2 in M(NEt2)3, in the gas", "Loss of an alkene from X in AsX3, in the gas"], "method": {"program": "The DFT code, in Gaussian basis sets, with all electrons and scalar relativity (X2C).", "structures": "Shapes, conformers and spins were searched with the learned potential OrbMol-v2. The lowest few of each spin were then relaxed in PBE0-D3(BJ), which also gave the harmonic vibrations. That used x2c-TZVPPall on C and H, and the energies' basis on other atoms.", "energies": "Single points on those structures, each with a search for lower electronic states, in x2c-TZVPPall (quadruple zeta from K on) with added diffuse functions, and with no counterpoise correction. Open shells are unrestricted, and so is a singlet where that lowers it. Each species has the spin that is lowest in ωB97M-V, which is the main method. ωB97M(2) is a double hybrid.", "CCSD(T)": "On restricted Hartree–Fock orbitals, in x2c-TZVPPall, plus MP2's change on going to x2c-QZVPPall with added diffuse functions. Hf to Hg instead have cc-pwCVTZ-PP and cc-pwCVQZ-PP, with core potentials. The valence is correlated, with any shells just under it, and the rest is frozen. It isn't extrapolated to a complete basis.", "thermal_terms": "An ideal gas at 1 bar, of rigid rotors with PBE0-D3(BJ)'s unscaled harmonic vibrations. The entropy of modes under about 100 cm⁻¹ is damped by Grimme's formula. Only one conformer counts, so entropies and free energies of floppy molecules are rough. All the methods share these terms, and the spin–orbit shift.", "charges_and_bond_orders": "Intrinsic charges and spin populations come from the DFT code's own form of intrinsic atomic orbitals, and bond orders are Wiberg–Mayer indices in similar orbitals.", "spin_orbit_coupling": "Only degenerate radicals' first-order lowering is counted, from their PBE0 orbitals, or for a free atom from the DFT code's built-in PBE atom."}, "check_against_measurements": "This kind of step is unchecked, as the check had no such case. On 16 measured enthalpies of reductive elimination (of H2, CH4, SiH4 or a halogen, mostly from groups 13 and 14), ωB97M-V is off by a mean of 11 kJ/mol (3.7%), and passes the marks that were set beforehand.", "check_of_the_search": "Of 139 random reactions that were searched again, with 2.5 times the effort and other random starts, 0 of 263 species and 2 of 32 saddles came out over 4 kJ/mol lower. The largest fall in a barrier was 41 kJ/mol (13%). The reaction enthalpies moved by a mean of 0.1 kJ/mol (0.04%). That leaves out 1 whose repeat hadn't ended.", "products_less_reactants": {"enthalpy_at_298_K_kJ_per_mol": {"ωB97M-V": 74.2, "PBE0-D3(BJ)": 85.6, "r²SCAN-D4": 75.8, "ωB97M(2)": 75.6, "CCSD(T)": 70.7}, "agreement": "The 5 values agree on its sign. They span 15 kJ/mol, or 20% of ωB97M-V's.", "its_parts_kJ_per_mol": {"ωB97M-V electronic energy": 84.5, "spin–orbit shift": 0.0, "PBE0-D3(BJ) zero-point energy": -13.7, "heating to 298 K": 3.4}, "PBE0-D3(BJ)_entropy_at_298_K_J_per_mol_K": 174, "ωB97M-V_Gibbs_energy_at_1_bar_kJ_per_mol": {"298 K": 22, "500 K": -13, "700 K": -48}, "D3(BJ)_dispersion's_part_of_PBE0's_value_kJ_per_mol": 20.9}, "barrier": {"path": "One step, in the reactant's spin, in which a hydrogen moves from the alkyl group's second carbon to the ligand's donor atom, whose bond to that group breaks. No other mechanism was searched, and one may be faster.", "search": "It's the lowest found in 48 tries with the learned potential OrbMol-v2, refined in PBE0-D3(BJ). Only the potential's own saddle, which lies close by, was followed downhill to both sides.", "check_against_measurements": "This kind of step is unchecked, as the check had no such case. A check on 9 measured activation energies (of β-hydride elimination from alkyls of B, Al and Ga, and of the decay of SiH4, Si2H6 and GeH4) missed its marks, as only 5 gave a saddle in PBE0. With ωB97M-V added for such saddles, 9 of the same cases give one, and ωB97M-V is off by a mean of 10 kJ/mol (6.3%), and most on Si2H6, whose saddle lies under its products. Its changes between like molecules are 83% off, and too few are clear for a verdict.", "from_the_separate_reactants_to_the_saddle_without_tunnelling": {"enthalpy_at_298_K_kJ_per_mol": {"ωB97M-V": 264.6, "PBE0-D3(BJ)": 256.4, "r²SCAN-D4": 251.1, "ωB97M(2)": 265.3, "CCSD(T)": 263.1}, "agreement": "The 5 values agree on its sign. They span 14 kJ/mol, or 5% of ωB97M-V's.", "its_parts_kJ_per_mol": {"ωB97M-V electronic energy": 278.6, "spin–orbit shift": 0.0, "PBE0-D3(BJ) zero-point energy": -13.5, "heating to 298 K": -0.5}, "PBE0-D3(BJ)_entropy_at_298_K_J_per_mol_K": -1, "ωB97M-V_Gibbs_energy_at_1_bar_kJ_per_mol": {"298 K": 265, "500 K": 265, "700 K": 264}, "D3(BJ)_dispersion's_part_of_PBE0's_value_kJ_per_mol": -1.6}, "saddle_in_PBE0-D3(BJ)": {"imaginary_wavenumber_cm⁻¹": 706, "breaking": [{"bond": "C–H", "length_Å": 1.758, "order": 0.25}, {"bond": "N–C", "length_Å": 1.545, "order": 0.86}], "forming": [{"bond": "N–H", "length_Å": 1.12, "order": 0.6}], "moving_hydrogen's_intrinsic_charge_e": 0.27, "centre's_intrinsic_charge_e": 0.87, "atoms_Å": "As 0.000 0.000 0.000; C 2.278 -0.929 -3.165; C 2.419 -0.419 -1.768; N 1.081 0.335 -1.598; C 1.185 1.775 -1.905; C 1.920 2.594 -0.866; H 2.908 -0.423 -3.896; H 0.814 -0.164 -2.565; H 2.372 -2.010 -3.263; H 3.225 0.290 -1.572; H 2.440 -1.186 -0.994; H 1.682 1.835 -2.878; H 0.169 2.151 -2.031; H 2.937 2.235 -0.708; H 1.406 2.581 0.097; H 1.981 3.633 -1.197; C -3.643 0.265 0.518; C -2.509 1.176 0.074; N -1.539 0.568 -0.819; C -2.048 0.033 -2.067; C -2.777 1.069 -2.907; H -4.308 0.794 1.203; H -3.258 -0.618 1.030; H -4.244 -0.074 -0.328; H -1.968 1.533 0.956; H -2.927 2.071 -0.401; H -2.710 -0.826 -1.893; H -1.208 -0.350 -2.648; H -2.139 1.934 -3.096; H -3.054 0.635 -3.869; H -3.692 1.419 -2.427; C -1.218 -3.140 1.553; C 0.106 -2.482 1.200; N 0.131 -1.811 -0.087; C -0.113 -2.622 -1.267; C 0.758 -3.864 -1.331; H -1.496 -3.900 0.820; H -2.023 -2.404 1.592; H -1.154 -3.627 2.528; H 0.358 -1.743 1.967; H 0.904 -3.231 1.234; H -1.171 -2.912 -1.337; H 0.112 -2.021 -2.151; H 0.532 -4.578 -0.537; H 1.814 -3.598 -1.268; H 0.596 -4.368 -2.285"}}, "rates": {"method": "Transition-state theory for this one path, with no tunnelling or recrossing. It's capped where the step or its reverse would outrun the collisions of hard spheres 5 Å across. It's the forward rate alone, in the high-pressure limit, so a small molecule at a reactor's pressure can be far slower, and a surface far faster. The rates aren't checked against measurements, and an error of 10 kJ/mol changes one 8-fold at 300 °C. The methods share their entropies, whose error can be tenfold too, and isn't in the spread.", "200 °C": {"log10_of_the_rate_per_s": {"ωB97M-V": -16.2, "PBE0-D3(BJ)": -15.3, "r²SCAN-D4": -14.7, "ωB97M(2)": -16.3, "CCSD(T)": -16.1}, "spread_across_methods_in_powers_of_ten": 1.6, "in_ωB97M-V": {"set_by": "the saddle", "ΔH_kJ_per_mol": 265, "log10_of_the_prefactor_of_exp(−ΔH/RT)_per_s": 13.0}}, "300 °C": {"log10_of_the_rate_per_s": {"ωB97M-V": -11.0, "PBE0-D3(BJ)": -10.3, "r²SCAN-D4": -9.8, "ωB97M(2)": -11.1, "CCSD(T)": -10.9}, "spread_across_methods_in_powers_of_ten": 1.3, "in_ωB97M-V": {"set_by": "the saddle", "ΔH_kJ_per_mol": 265, "log10_of_the_prefactor_of_exp(−ΔH/RT)_per_s": 13.1}}, "400 °C": {"log10_of_the_rate_per_s": {"ωB97M-V": -7.4, "PBE0-D3(BJ)": -6.7, "r²SCAN-D4": -6.3, "ωB97M(2)": -7.4, "CCSD(T)": -7.3}, "spread_across_methods_in_powers_of_ten": 1.1, "in_ωB97M-V": {"set_by": "the saddle", "ΔH_kJ_per_mol": 264, "log10_of_the_prefactor_of_exp(−ΔH/RT)_per_s": 13.1}}}, "species": [{"species": "As(NEt2)3", "name": "tris(diethylamino)arsine", "formula": "C12H30AsN3", "spin": "singlet", "starts_relaxed": {"by the learned potential": 72, "by DFT, until clearly higher": 2}, "in_PBE0-D3(BJ)": {"bonds_to_the_centre": [{"ligand": "NEt2", "count": 1, "distances_Å": {"As–N": 1.868}, "bond_order": 0.84, "relaxed_force_constant_N_per_m": 277, "ligand's_intrinsic_charge_e": -0.29}, {"ligand": "NEt2", "count": 2, "distances_Å": {"As–N": 1.845}, "bond_order": 0.88, "relaxed_force_constant_N_per_m": 277, "ligand's_intrinsic_charge_e": -0.3}], "angles_degrees": {"N–As–N": [95, 96, 109]}, "centre's_charge_e": {"intrinsic": 0.89, "Bader": 1.49}, "dipole_moment_D": 0.5, "highest_filled_level_eV": -5.53, "orbital_gap_eV": 5.31, "zero_point_energy_kJ_per_mol": 1098.5, "entropy_at_298_K_J_per_mol_K": 643, "strongest_harmonic_infrared_bands_[cm⁻¹,km/mol]": [[1038, 176], [2982, 142], [3048, 181], [3122, 216], [3129, 150]], "atoms_Å": "As 0.000 0.000 0.000; C 3.244 -0.733 -2.370; C 2.535 -0.240 -1.120; N 1.207 0.286 -1.397; C 1.206 1.620 -1.976; C 1.564 2.758 -1.029; H 4.228 -1.134 -2.115; H 3.395 0.069 -3.094; H 2.667 -1.521 -2.855; H 3.170 0.500 -0.611; H 2.427 -1.076 -0.424; H 1.901 1.615 -2.821; H 0.217 1.809 -2.395; H 2.539 2.610 -0.561; H 0.819 2.849 -0.234; H 1.594 3.708 -1.566; C -3.562 0.445 0.478; C -2.441 1.345 -0.021; N -1.458 0.714 -0.876; C -1.924 0.146 -2.123; C -2.663 1.141 -3.001; H -4.272 1.017 1.081; H -3.166 -0.361 1.098; H -4.117 -0.005 -0.347; H -1.907 1.759 0.840; H -2.872 2.207 -0.543; H -2.565 -0.734 -1.958; H -1.045 -0.215 -2.660; H -2.056 2.031 -3.178; H -2.895 0.687 -3.966; H -3.607 1.461 -2.555; C -1.876 -3.212 0.784; C -0.505 -2.573 0.956; N -0.030 -1.830 -0.190; C 0.047 -2.537 -1.448; C 0.993 -3.727 -1.412; H -1.865 -3.986 0.015; H -2.622 -2.469 0.497; H -2.197 -3.680 1.716; H -0.532 -1.884 1.807; H 0.219 -3.354 1.228; H -0.945 -2.878 -1.776; H 0.395 -1.825 -2.196; H 0.655 -4.500 -0.719; H 1.995 -3.418 -1.108; H 1.062 -4.183 -2.402"}}, {"species": "As(NHEt)(NEt2)2", "name": "bis(diethylamino)(ethylamino)arsine", "formula": "C10H26AsN3", "spin": "singlet", "starts_relaxed": {"by the learned potential": 60, "by DFT, until clearly higher": 2}, "in_PBE0-D3(BJ)": {"bonds_to_the_centre": [{"ligand": "NHEt", "count": 1, "distances_Å": {"As–N": 1.855}, "bond_order": 0.87, "relaxed_force_constant_N_per_m": 287, "ligand's_intrinsic_charge_e": -0.3}, {"ligand": "NEt2", "count": 1, "distances_Å": {"As–N": 1.851}, "bond_order": 0.88, "relaxed_force_constant_N_per_m": 259, "ligand's_intrinsic_charge_e": -0.3}, {"ligand": "NEt2", "count": 1, "distances_Å": {"As–N": 1.841}, "bond_order": 0.9, "relaxed_force_constant_N_per_m": 305, "ligand's_intrinsic_charge_e": -0.3}], "angles_degrees": {"N–As–N": [93, 95, 110]}, "centre's_charge_e": {"intrinsic": 0.9, "Bader": 1.49}, "dipole_moment_D": 0.29, "highest_filled_level_eV": -5.65, "orbital_gap_eV": 5.45, "zero_point_energy_kJ_per_mol": 950.6, "entropy_at_298_K_J_per_mol_K": 598, "strongest_harmonic_infrared_bands_[cm⁻¹,km/mol]": [[1250, 106], [2971, 127], [3047, 150], [3121, 192], [3128, 105]], "atoms_Å": "As 0.000 0.000 0.000; C -0.484 4.104 -0.557; C 0.021 2.700 -0.823; N -0.331 1.806 0.267; H -0.035 4.514 0.351; H -1.567 4.104 -0.424; H -0.233 4.773 -1.383; H 1.103 2.731 -1.019; H -0.444 2.310 -1.733; H 0.119 2.073 1.134; C -0.472 -2.950 2.005; C 0.190 -1.606 2.273; N -0.485 -0.443 1.731; C -1.834 -0.193 2.195; C -1.924 0.016 3.697; H -1.489 -2.988 2.399; H 0.095 -3.756 2.477; H -0.517 -3.154 0.933; H 0.316 -1.474 3.354; H 1.202 -1.620 1.858; H -2.182 0.711 1.694; H -2.524 -0.999 1.900; H -2.942 0.292 3.977; H -1.250 0.814 4.014; H -1.665 -0.887 4.254; C -3.178 0.925 -2.431; C -2.675 0.470 -1.070; N -1.423 -0.251 -1.140; C -1.414 -1.482 -1.898; C -2.436 -2.518 -1.452; H -4.085 1.523 -2.315; H -3.422 0.083 -3.082; H -2.428 1.535 -2.938; H -2.509 1.343 -0.437; H -3.455 -0.129 -0.580; H -1.565 -1.270 -2.965; H -0.408 -1.909 -1.820; H -3.458 -2.174 -1.621; H -2.331 -2.743 -0.389; H -2.306 -3.446 -2.014"}}, {"species": "C2H4", "name": "ethylene", "formula": "C2H4", "smiles": "C=C", "spin": "singlet"}], "run_times": ["search over shapes, conformers and spins, with the learned potential OrbMol-v2, 3 runs (6 to 46 atoms): 14 to 1,588 s each on 4 vCPUs (AMD EPYC).", "PBE0-D3(BJ) relaxations and vibrations, in the DFT code, 2 runs (40 to 46 atoms): 457 to 854 s each on 16 vCPUs (AMD EPYC).", "single points in four functionals, with PBE0's charges and bond orders, in the DFT code, 3 runs (40 to 46 atoms): 267 to 467 s each on 16 vCPUs (AMD EPYC).", "PBE0-D3(BJ) relaxations and vibrations, in the DFT code (6 atoms): 10 s on 4 vCPUs (AMD EPYC).", "single points in four functionals, with PBE0's charges and bond orders, in the DFT code (6 atoms): 17 s on 4 vCPUs (AMD EPYC).", "CCSD(T) in a triple-zeta basis, and MP2 in a quadruple-zeta one, in the DFT code, 3 runs (40 to 46 atoms): 102 to 232 s each on one H200.", "CCSD(T) in a triple-zeta basis, and MP2 in a quadruple-zeta one, in the DFT code (6 atoms): 5 s on 4 vCPUs (AMD EPYC).", "search for the saddle point, with the learned potential OrbMol-v2 (46 atoms): 2,402 s on 4 vCPUs (AMD EPYC).", "PBE0-D3(BJ) saddle search and vibrations, in the DFT code (46 atoms): 470 s on 16 vCPUs (AMD EPYC)."]}